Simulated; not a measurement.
{"film": "amorphous In–Ga–Zn oxide (In:Ga:Zn = 2:1:2)", "defect": "one Cl in place of an O", "series": "Cl atoms in place of O in amorphous In–Ga–Zn oxide (In:Ga:Zn = 2:1:2), from site to site", "method": "Plane-wave PAW DFT in our DFT code, at the one k-point (¼, ¼, ¼) and at the film's own fixed lattice. r²SCAN found the structures, with the middle of a smooth cutoff at 330 eV in the searches and then at 540 eV. HSE06, DD-PBE0 and HISS are single points at those structures, at 510 eV. DD-PBE0 has 1/ε∞ = 0.265 of exact exchange, by the film's calculated ε∞, and HISS is a double range-separated hybrid. An even number of electrons was relaxed without spin, and then tested for a lower magnetic state in r²SCAN, but not in the hybrids. \"HSE06, relaxed\" is no single point, but has each structure converged again in HSE06. At each charge DFT relaxed starting structures about the site. Where a first round of those gave a form of the wanted sort, with an even number of electrons, a learned potential proposed more. The lowest form of that sort was taken, which needn't be the lowest in the cell. Where hops were searched, it then settled, step by step, into any lower minimum that it reaches with its charge kept, either over less than 0.2 eV or, if that minimum is no hop away, by a way no higher than its lowest hop. The film wasn't annealed about it. At +1 it's the ion Cl⁻ at the chosen O's site, or within 2.5 Å of it. At −1, r²SCAN searched for a form that traps two further electrons on metals, of which one lies within 4.2 Å of that site or of the ion. Where there is none, or the level (+1/−1) lies over the conduction edge, it's a shallow donor as far as this search shows, and any such trap is at most metastable. Its starts had the ion at or beside its site, so that form and level are for an ion that has had no time to diffuse away. Parting into a neutral vacancy and a distant ion is often lower, and is estimated apart, where both were calculated. That adds the vacancy's formation energy to that of the added ion that is its cell's lowest in r²SCAN, with no interaction or barrier. Charge 0 wasn't searched, since all three traps of one electron that we tested gave it to the band in a larger cell. A formation energy has the Fermi level at the same method's conduction edge, counts Cl from ½Cl₂ and O from ½O₂ at rest, and has Kumagai and Oba's correction for a charge's images. A level (q/q′) is the Fermi level at which those charges' lowest forms tie. Unless they say otherwise, levels are counted from the same method's conduction edge in the perfect cell, with its atoms at rest, so a positive one is in the band. The valence edge is that cell's highest filled level, and a level under it means that the holes would rather be in the band. Two charges' forms may lie at different places, and what is calculated from both then includes the energy of that move. The edges are from a 2×2×2 mesh through Γ. Electrons that spread over more than a quarter of the atoms are the band's, and give no value. Atoms' charges and spins, lengths and harmonic wavenumbers are r²SCAN's, the last with all but the defect's own atoms held. A free energy adds the ideal gases, those atoms' modes and an O₂'s spin states, less the chosen O's three modes for each O of the film that those atoms include or replace, and no other change in the film's vibrations or edges. To see whether the glass itself had relaxed, each of r²SCAN's forms was undone and relaxed, which can miss a gain. A form one hop away wasn't, and may include one. It's the end of a hop that was recorded, and others may end lower. In, Ga and Zn count as bonded to O, F or N within 2.65, 2.35 and 2.5 Å, and to Cl within 0.35 more. Two anions are bonded within 2.1 Å, or 2.3 with Cl. A metal's count of O leaves out an added O₂. Its bond to O is broken or made if it passes that length by 0.15 Å on both sides. Coordinates are in Å from the middle of the defect's anions, or from the O that has most of a lone hole, as are a form's distances to the chosen site and to other forms. The film's change leaves out any atom that is added or taken out, with its bonds.", "film's_making": "The film is modelled by 7 cubic, periodic and stoichiometric cells of 161 atoms, with no surface and no hydrogen of their own. A learned potential cooled each from a melt, at 10 K/ps from 1,900 to 700 K, at no pressure. 1 more of this film's cells was dropped for beginning to crystallise. r²SCAN relaxed the cells to zero pressure, though a cube keeps a shear stress of about 1 GPa, and aged them: it put a vacancy (neutral, and +2) or a proton at each O, or a hydride beside each metal atom, relaxed, undid that and relaxed again, and kept any form that was over 0.04 eV lower with no O–O or metal–metal bond. A wider search can still find lower ones. A sputtered or ALD film isn't made so, and its structure may differ.", "known_errors": "At 30 sites of ten such defects in three compositions, r²SCAN's search was repeated with up to twice the starts and other random shakes. Of their 55 forms, 51 kept their energy within 0.05 eV. The other four differed by 0.3 to 0.5 eV (20 to 35% of r²SCAN's mean gap), two each way, so a search can miss a lower form. The two that fell were among the five traps beside F or Cl, so the level (+1/−1) may well be too high, there by 0.15 eV. In cells four times as large, relaxed again in r²SCAN at the lower cutoff and with no new search, 55 formation energies moved by 0.13 eV, and 39 levels by 0.12 (root mean squares; both about 9% of that gap). Those of charged added O, of two holes and of two trapped electrons moved by up to 0.5. At the same structures, 16 r²SCAN levels differed in VASP by 0.04 eV, and 47 formation energies by 0.08 (root mean squares; 3 and 6% of that gap). At 15 sites this defect's formation energy at +1 was higher there, by 0.13 eV (9%) on average, for a reason that we haven't traced. From each method's conduction edge, 27 two-electron levels of added O, and of N, F or Cl in an O's place, lay on average 0.60 eV higher in r²SCAN than in the RPA with G₀W₀'s edge, and 0.42 higher in HSE06 (20 and 14% of G₀W₀'s gap). DD-PBE0's and HISS's differed from the RPA's by 2 and 4% of it (root mean squares).", "lab_check": "No energy or level of this defect in an amorphous film was compared with a measurement, so those and their trends with composition are unchecked. In crystals, the enthalpies of making ZnCl₂, GaCl₃ and InCl₃ from their metals' oxides and Cl₂, with O₂ given off, were compared with measured ones, at 298 K and with r²SCAN's harmonic modes. HSE06's were 0.06 eV off for each Cl (a root mean square; 25% of these small enthalpies), within our bar of 0.2 eV, r²SCAN's 28%, DD-PBE0's 24% and HISS's 9%. HSE06's changes between metals were off by 12% of the measured changes, within our bar of 50%. None has dispersion, which would lower these open crystals, so errors may cancel there. HSE06's gap of amorphous InGaZnO₄ is 21% under measured ones, and DD-PBE0's and HISS's are 8 to 9% over.", "cell": {"atoms": "In28 Ga14 Zn28 O91", "side_Å": 12.72, "film's_density_g/cm³": 6.03}, "site": "cell 4, site 117 (In2Zn2), an O that was chosen at random, apart from its cell's others", "that_O_in_the_perfect_film": {"its_metals_(and_how_many_O_each_has)": "Zn at 2.03 Å (4 O), Zn at 2.08 Å (4 O), In at 2.11 Å (5 O), In at 2.25 Å (6 O)", "Bader_charge_e": -1.28, "electron's_potential_energy_over_the_mean_at_O_eV": 0.07, "atoms_within_3.5_Å_of_it_xyz": "O 0.00 0.00 0.00; Zn -1.51 -0.45 1.28; Zn 1.15 0.07 1.73; In -0.45 0.89 -1.86; In 1.42 -1.36 -1.10; O 2.43 -1.25 0.75; O -0.19 -0.82 2.80; O 0.15 -0.93 -2.81; O 2.78 0.42 -1.50; O -2.57 -0.19 -1.89; O -2.33 -2.17 0.77; O -2.56 1.03 1.98; O 0.96 2.40 -2.30"}, "cell's_gap_eV": {"r²SCAN": 1.25, "HSE06": 2.37, "DD-PBE0": 3.21, "HISS": 3.31, "HSE06, relaxed": 2.43}, "calculated_static_permittivity_in_the_correction": 13.2, "charges": [{"charge": "+1", "starting_structures": "25", "it_is": "a chloride ion", "its_anions": [{"atom": "Cl", "its_metals_(and_how_many_O_each_has)": "Zn at 2.45 Å (3 O), In at 2.67 Å (5 O), In at 2.74 Å (5 O)", "Bader_charge_e": -0.66}], "from_the_chosen_site_Å": 0.48, "film's_change": {"furthest_move": "Zn by 0.99 Å", "move_over_0.5_Å": "2 Zn, 3 O and 1 In", "bonds_broken": "1 In–O and 2 Zn–O", "bonds_made": "1 In–O and 2 Zn–O"}, "atoms_within_3.5_Å_xyz": "Cl 0.00 0.00 0.00; Zn 1.43 -0.44 1.94; In -0.25 0.50 -2.61; In 1.67 -1.80 -1.24; Zn -1.82 -1.20 1.87; O 2.53 -1.56 0.68; O -0.02 -1.24 2.91; O -2.43 0.58 2.04; O -2.23 -0.54 -2.30; O -0.63 3.21 0.13; O 0.43 -1.50 -2.92; O 1.18 2.02 -2.35; O 2.99 -0.04 -1.67; O -2.21 -2.61 0.61", "its_own_atoms'_wavenumbers_cm⁻¹": [221, 183, 114], "formation_energy_eV": {"r²SCAN": -0.04, "HSE06": 0.2, "DD-PBE0": 0.52, "HISS": 0.44, "HSE06, relaxed": 0.24}, "of_which_the_images'_correction_in_r²SCAN_eV": 0.1, "to_add_for_a_free_energy_eV": {"against": "1 bar of Cl₂ and 0.2 bar of O₂"}}, {"charge": "−1", "starting_structures": "42, of which 27 shared their charge with a band, or had no bond to hold it", "it_is": "a chloride ion, with two electrons trapped near it", "its_anions": [{"atom": "Cl", "its_metals_(and_how_many_O_each_has)": "Zn at 2.35 Å (3 O), In at 2.65 Å (4 O), In at 2.97 Å (5 O)", "Bader_charge_e": -0.69}], "trapped_electrons": {"of_the_highest_filled_level": "In with 3 O has 29% (and gains 0.87 e), Zn with 4 O has 7% (and gains 0.16 e)", "closest_of_those_metals": "In–Zn at 2.77 Å, against 3.75 in the perfect film"}, "from_the_chosen_site_Å": 1.58, "film's_change": {"furthest_move": "In by 1.44 Å", "move_over_0.5_Å": "4 In, 18 O, 5 Zn and 3 Ga", "bonds_broken": "9 In–O, 1 Ga–O and 5 Zn–O", "bonds_made": "6 In–O, 3 Ga–O and 6 Zn–O"}, "atoms_within_3.5_Å_xyz": "Cl 0.00 0.00 0.00; Zn 1.13 -1.24 1.65; In 0.25 -0.47 -2.60; In 1.28 2.68 -0.03; O -0.87 2.86 -0.27; Zn -1.90 1.84 -1.56; O 1.54 1.09 -2.59; O 1.93 0.22 2.71; O 2.22 -2.45 0.45; O -2.71 -0.76 1.80; O -0.25 -2.23 2.57; Zn -1.43 2.65 1.63; O -1.53 0.59 -3.05", "its_own_atoms'_wavenumbers_cm⁻¹": [241, 166, 100], "trapped_electrons'_Kohn–Sham_level_from_the_conduction_edge_eV": {"r²SCAN": -0.15, "HSE06": -0.66, "DD-PBE0": -1.39, "HISS": -1.05, "HSE06, relaxed": -0.77}, "formation_energy_eV": {"r²SCAN": 2.07, "HSE06": 2.0, "DD-PBE0": 1.66, "HISS": 2.03, "HSE06, relaxed": 1.99}, "to_add_for_a_free_energy_eV": {"against": "1 bar of Cl₂ and 0.2 bar of O₂"}}], "between_the_charges'_forms_in_r²SCAN_Å": {"+1 and −1": 1.1}, "levels_from_the_conduction_edge_eV": {"(+1/−1)": {"r²SCAN": 1.05, "HSE06": 0.9, "DD-PBE0": 0.57, "HISS": 0.8, "HSE06, relaxed": 0.87}}, "stablest_of_these_charges_at_the_conduction_edge,_before_any_hop": {"r²SCAN": "+1", "HSE06": "+1", "DD-PBE0": "+1", "HISS": "+1", "HSE06, relaxed": "+1"}, "those_methods_agree_on_it": true, "formation_energy_of_this_site's_bare_vacancy,_before_any_settling_elsewhere,_by_charge_eV": {"+2": {"r²SCAN": 2.5, "HSE06": 2.49, "DD-PBE0": 3.19, "HISS": 3.16, "HSE06, relaxed": 2.58}, "0": {"r²SCAN": 3.38, "HSE06": 3.14, "DD-PBE0": 3.18, "HISS": 3.53, "HSE06, relaxed": 3.16}}, "energy_of_filling_it_from_½Cl₂,_with_electrons_at_the_conduction_edge_eV": {"from charge 0 to +1": {"r²SCAN": -3.41, "HSE06": -2.95, "DD-PBE0": -2.66, "HISS": -3.09, "HSE06, relaxed": -2.92}, "from charge +2 to +1": {"r²SCAN": -2.54, "HSE06": -2.29, "DD-PBE0": -2.67, "HISS": -2.73, "HSE06, relaxed": -2.34}}, "if_it_parts_into_that_vacancy_and_a_distant_ion": {"added_ions_compared_in_this_cell": 1, "formation_energy_of_the_lowest_at_−1_eV": {"r²SCAN": -1.35, "HSE06": -1.4, "DD-PBE0": -1.83, "HISS": -2.26, "HSE06, relaxed": -1.4}, "its_sum_with_the_neutral_vacancy's_eV": {"r²SCAN": 2.03, "HSE06": 1.74, "DD-PBE0": 1.34, "HISS": 1.27, "HSE06, relaxed": 1.76}, "that_sum_over_the_searched_form_at_−1_eV": {"r²SCAN": -0.04, "HSE06": -0.26, "DD-PBE0": -0.32, "HISS": -0.76, "HSE06, relaxed": -0.23}, "level_(+1/−1)_with_that_sum,_from_the_conduction_edge_eV": {"r²SCAN": 1.03, "HSE06": 0.77, "DD-PBE0": 0.41, "HISS": 0.42, "HSE06, relaxed": 0.76}, "note": "The bare vacancy is shallow in r²SCAN, so the band may take its electrons."}, "notes": ["At charge +1, this is the form into which it settled while its hops were searched, 0.14 eV under the first search's lowest in r²SCAN. ", "At charge −1, in r²SCAN, the highest filled level lies over the conduction edge or within 0.3 eV of it, so in a larger cell the band may take its electrons.", "At charge −1, the film doesn't go back once the defect is undone, but in r²SCAN stays 0.54 eV over where it began.", "In r²SCAN, HSE06, DD-PBE0, HISS and relaxed HSE06 it's a shallow donor here, unless the ion can leave its site behind, and this form at −1 is at most metastable.", "HSE06's relaxation of the perfect film moved an atom by 0.7 Å, so its formation energies may include a change of the film's own."], "note_on_the_runs": "A run of rough relaxations has up to four, with the time of all and the steps of the longest.", "run_times": ["rough r²SCAN relaxations of a search, in our DFT code, 50 runs (161 atoms): 91 to 3,370 s each on 4 vCPUs (AMD EPYC, AMD EPYC 9755, Intel Xeon).", "relaxations with a learned potential, and not DFT (161 atoms): 6 s on one shared H100.", "r²SCAN relaxation and single point, in our DFT code, 6 runs (161 atoms): 149 to 597 s each on 8 vCPUs (AMD EPYC, AMD EPYC 9755, Intel Xeon).", "single points in HSE06, DD-PBE0, HISS, with the search for lower states, in our DFT code, 3 runs (161 atoms): 42 to 50 s each on one H100.", "HSE06 relaxation and single point, in our DFT code, 3 runs (161 atoms): 22 to 44 s each on one H100.", "r²SCAN force constants by finite differences, in our DFT code, 4 runs (161 atoms): 174 to 272 s each on 8 vCPUs (AMD EPYC, AMD EPYC 9755).", "the molecule Cl₂ in each method, with its modes, in our DFT code (2 atoms): 120 s on 8 vCPUs (AMD EPYC).", "the molecule O₂ in each method, in our DFT code (2 atoms): 48 s on one H200.", "rough r²SCAN relaxations of a search, in our DFT code (161 atoms): 46 s on 8 vCPUs (AMD EPYC).", "r²SCAN relaxation and single point, in our DFT code (161 atoms): 18 s on one H200.", "single points in HSE06, DD-PBE0, HISS, with the search for lower states, in our DFT code (161 atoms): 37 s on one H200.", "HSE06 relaxation and single point, in our DFT code (161 atoms): 30 s on one H200.", "single points in r²SCAN, HSE06, DD-PBE0, HISS, with the search for lower states, in our DFT code (161 atoms): 116 s on one H200.", "single points in HSE06, with the search for lower states, in our DFT code (161 atoms): 42 s on one H200."]}